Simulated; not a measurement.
{"molecule": "MoOBr", "what": "How bromooxomolybdenum ionises, takes up an electron and breaks into ions, in the gas", "formula": "BrMoO", "about": "Each species is calculated as one molecule in vacuum, in its lowest form found. Molecules are chosen to fill series, and some have never been made.", "series": ["The ions of MOBr, in the gas", "The ions of Mo(O)X, in the gas", "The ions of MoOₙBr, in the gas", "The ions of MoOBrₙ, in the gas", "Ions by the loss of O from MOBr, in the gas", "Ions by the loss of O from Mo(O)X, in the gas", "Ions by the loss of O from MoOBrₙ, in the gas", "Ions by the loss of Br from MOBr, in the gas", "Ions by the loss of X from Mo(O)X, in the gas", "Ions by the loss of Br from MoOₙBr, in the gas", "Ions by the loss of Br from MoOBrₙ, in the gas"], "method": {"program": "PySCF 2.15.1, with density fitting. Our own code converges most of its orbitals, by direct minimisation, moves the atoms, and does some of its sums in a faster order.", "structures": "Relaxed in ωB97X-D3(BJ) and def2-TZVP (def2-SVP on C and H past 12 atoms), with core potentials beyond Kr, and with diffuse s and p functions for an anion. Differences of its forces gave the harmonic vibrations. Hirshfeld's charges and spins rest on spherical, spin-restricted Hartree–Fock atoms in their ground configurations, with fractional fillings.", "search": "A neutral's shapes, conformers and spins were searched with the learned potential OrbMol-v2, and then with DFT. Each ion was relaxed in its likely spins, first in def2-SVP, from the neutral's structure, from forms that the potential proposed and, with up to 8 atoms, from stretched and bent ones. It's the lowest form that any start reached, even if its bonds changed. Other isomers weren't searched for, and may lie lower.", "energies": "Differences of single points on those structures, with all electrons and scalar relativity (X2C), in x2c-TZVPPall with diffuse s, p and d functions (on H, x2c-TZVPall with a diffuse s). Each electronic state is the lowest found in ωB97X-D3(BJ), and the other methods start from it. Open shells are unrestricted, and so is a singlet where that was found to lower it. The main method is ωB97M-V, whose VV10 term is added after convergence, and B2GP-PLYP is a double hybrid. Each species has the spin that is lowest in ωB97M-V, unless all three other functionals put another lower. PBE0, and r²SCAN more so, tend to spread a hole or an extra electron too widely, which makes such ions too stable. An anion counts only if it holds its electron, in ωB97M-V and at its own structure, since the energy of one that doesn't depends on the basis.", "CCSD(T)": "On BHandHLYP's determinant of the same state, in x2c-QZVPPall with diffuse s to f functions (on H, x2c-TZVPPall with diffuse s and p). The empty orbitals are cut to the natural ones with fillings over about 10⁻⁴, and MP2 adds the rest. The valence is correlated, with the outer core of groups 1 to 12 and the filled d shell of groups 13 and 14. It isn't extrapolated to a complete basis.", "shared_terms": "Every method's value includes the same spin–orbit shift, from two-component X2C with Boettger's screening, in a split-valence basis, with 30% exact and 70% non-collinear Slater exchange, whose spin part is scaled where a transition metal's spin would otherwise change. In tests that scaling itself lowered a state by up to 0.14 eV (2% of an ionisation energy), and which states had it isn't recorded. The shift can also miss much of a degenerate level's lowering, which matters most in small radicals of heavy metals. Adiabatic values and thresholds are for 0 K, with the same unscaled zero-point energies. Vertical ones have none. An affinity is positive where the anion lies below the neutral.", "neutrals_whose_search_was_refined_in_PBE0-D3(BJ)_in_dft": ["MoOBr", "MoBr", "MoO"]}, "checks_against_measurements": ["On 24 measured vertical ionisation energies of transition metals' compounds (d⁰ and d¹⁰ halides and oxides, metallocenes and two carbonyls), ωB97M-V is off by a mean of 0.22 eV (2.3%), which passes the limit of 5% that was set beforehand, as do its trends. It had no case like this one, so this counts as unchecked.", "On 23 measured adiabatic ionisation energies of transition metals' compounds (small oxides, carbonyls, Cp compounds and three monofluorides), ωB97M-V is off by a mean of 0.22 eV (2.9%), which passes the limit of 5% that was set beforehand, as do its trends. It had no case like this one, so this counts as unchecked.", "On 36 measured adiabatic electron affinities of transition metals' compounds (mostly oxides and carbonyls, with only two halides), ωB97M-V is off by a mean of 0.20 eV (9.8%), which passes the limit of 12% that was set beforehand, as do its trends. It had no case like this one, so this counts as unchecked.", "On 14 measured vertical detachment energies (two thirds of them of metal halides' closed-shell anions), ωB97M-V is off by a mean of 0.13 eV (2.7%), but that is too few to judge. It gave no value for 1 more. Its mean signed error is -2.0%, and its largest is 0.22 eV. Its differences between related molecules are 17% off, and 5 of the 5 that are clearly not zero have the right sign. The other methods' mean errors are PBE0-D3(BJ) 11.1% on 14, r²SCAN-D4 15.0% on 14, B2GP-PLYP-D3(BJ) 5.4% on 14, CCSD(T) 1.2% on 14.", "On 16 measured thresholds of dissociative ionisation (of halomethanes, three hydrides and three carbonyls), ωB97M-V is off by a mean of 0.25 eV (2.1%), which passes the limit of 3% that was set beforehand, as do its trends. It had no case like this one, so this counts as unchecked.", "Vertical affinities and the other thresholds have no check of their own."], "check_of_the_search": "120 of these molecules, of up to 25 atoms, were drawn at random and calculated again from other starts, with twice the search. Of 63 main-group ones, 59 kept their ionisation energies and adiabatic affinity within 0.05 eV (about 0.5% of an ionisation energy), and in 1 a value changed by over 0.2 eV or only one search found the ion. Of 57 with a transition metal, 54 kept their ionisation energies and adiabatic affinity within 0.05 eV (about 0.5% of an ionisation energy), and in none a value changed by over 0.2 eV or only one search found the ion.", "check_in_a_second_code": "Psi4 1.11 repeated ωB97M-V's single points for 56 small molecules drawn at random, from its own first guess and with no search for the electronic state. Of 99 adiabatic ionisation energies and affinities, 88 agree within 0.02 eV (about 0.2% of an ionisation energy, or 1% of an affinity), and 9 differ by over 0.1 eV. In 8 of those Psi4's total energies are the higher, as they would be if it stopped in a higher state. The median difference is 0.3 meV. ", "doubts": ["Some of these results are doubtful; see the notes after them."], "ionisation": {"vertical_ionisation_energy": {"eV": {"ωB97M-V": 8.35, "PBE0-D3(BJ)": 8.39, "r²SCAN-D4": 8.42, "B2GP-PLYP-D3(BJ)": 8.23, "CCSD(T)": 8.35}, "agreement": "They agree on its sign, and span 0.19 eV (2% of ωB97M-V's).", "of_which_eV": {"spin–orbit": 0.0}}, "adiabatic_ionisation_energy": {"eV": {"ωB97M-V": 8.17, "PBE0-D3(BJ)": 8.21, "r²SCAN-D4": 8.24, "B2GP-PLYP-D3(BJ)": 8.08, "CCSD(T)": 8.23}, "agreement": "They agree on its sign, and span 0.16 eV (2% of ωB97M-V's).", "of_which_eV": {"zero-point": 0.01, "spin–orbit": 0.0}}, "the_ion's_relaxation_from_the_neutral's_structure_in_ωB97M-V_eV": -0.19, "the_orbital_that_is_emptied_in_ωB97M-V": {"percent_on": {"Mo 5s": 39, "Mo 4d": 34, "O 2p": 17, "beyond the free atoms' filled and partly filled shells": 8}, "rms_radius_Å": 1.6, "without_that_electron_it_is_a": "triplet"}}, "attachment": {"vertical_electron_affinity": {"eV": {"ωB97M-V": 1.51, "PBE0-D3(BJ)": 1.29, "r²SCAN-D4": 1.24, "B2GP-PLYP-D3(BJ)": 1.43, "CCSD(T)": 1.47}, "agreement": "They agree on its sign, and span 0.27 eV (18% of ωB97M-V's).", "of_which_eV": {"spin–orbit": 0.01}}, "adiabatic_electron_affinity": {"eV": {"ωB97M-V": 1.56, "PBE0-D3(BJ)": 1.33, "r²SCAN-D4": 1.3, "B2GP-PLYP-D3(BJ)": 1.49, "CCSD(T)": 1.55}, "agreement": "They agree on its sign, and span 0.26 eV (17% of ωB97M-V's).", "of_which_eV": {"zero-point": 0.01, "spin–orbit": 0.01}}, "anion's_vertical_detachment_energy": {"eV": {"ωB97M-V": 1.59, "PBE0-D3(BJ)": 1.36, "r²SCAN-D4": 1.31, "B2GP-PLYP-D3(BJ)": 1.51, "CCSD(T)": 1.55}, "agreement": "They agree on its sign, and span 0.28 eV (18% of ωB97M-V's).", "of_which_eV": {"spin–orbit": 0.01}}, "the_ion's_relaxation_from_the_neutral's_structure_in_ωB97M-V_eV": -0.04, "the_extra_electron's_orbital_in_the_relaxed_anion_in_ωB97M-V": {"percent_on": {"Mo 5s": 50, "Mo 4d": 42, "O 2p": 5}, "rms_radius_Å": 1.9, "without_that_electron_it_is_a": "quartet"}}, "breaking": {"a_threshold_is": "The least energy that an electron has to bring, for two parts at rest in their lowest forms. An ion can appear later than that, since no barrier or rate of breaking is calculated, and attachment happens only at the molecule's resonances, which aren't calculated either. A negative threshold means that the step gives out energy. To break a bond into neutrals or an ion pair, an electron usually has to excite the molecule first, which can take several eV more than the energy given. Only the breaks that are listed were calculated, and another, such as one within a ligand or the loss of H2 or HX, may need less.", "breaks": [{"parts": [{"species": "MoBr", "name": "molybdenum monobromide", "spins": {"MoBr": "sextet", "MoBr⁺": "quintet", "MoBr⁻": "septet"}, "in_ωB97M-V_eV": {"adiabatic ionisation energy": 7.95, "adiabatic electron affinity": 1.24}}, {"species": "O", "name": "oxygen atom", "spins": {"O": "triplet", "O⁺": "quartet", "O⁻": "doublet"}, "in_ωB97M-V_eV": {"adiabatic ionisation energy": 13.79, "adiabatic electron affinity": 1.47}}], "thresholds": [{"bond dissociation energy at 0 K": "MoOBr → MoBr + O", "eV": {"ωB97M-V": 5.99, "PBE0-D3(BJ)": 5.9, "r²SCAN-D4": 6.24, "B2GP-PLYP-D3(BJ)": 6.34, "CCSD(T)": 6.3}, "agreement": "They agree on its sign, and span 0.44 eV (7% of ωB97M-V's).", "of_which_eV": {"zero-point": -0.08, "spin–orbit": 0.01}}, {"dissociative ionisation": "e⁻ + MoOBr → MoBr⁺ + O + 2 e⁻", "eV": {"ωB97M-V": 13.95, "PBE0-D3(BJ)": 13.98, "r²SCAN-D4": 14.48, "B2GP-PLYP-D3(BJ)": 14.33, "CCSD(T)": 14.4}, "agreement": "They agree on its sign, and span 0.53 eV (4% of ωB97M-V's).", "of_which_eV": {"zero-point": -0.07, "spin–orbit": -0.1}, "dissociation_energy_of_MoOBr⁺_into_these_in_ωB97M-V_eV": 5.78}, {"dissociative ionisation": "e⁻ + MoOBr → MoBr + O⁺ + 2 e⁻", "eV": {"ωB97M-V": 19.78, "PBE0-D3(BJ)": 19.73, "r²SCAN-D4": 19.93, "B2GP-PLYP-D3(BJ)": 19.99, "CCSD(T)": 19.8}, "agreement": "They agree on its sign, and span 0.26 eV (1% of ωB97M-V's).", "of_which_eV": {"zero-point": -0.08, "spin–orbit": 0.01}, "dissociation_energy_of_MoOBr⁺_into_these_in_ωB97M-V_eV": 11.61}, {"dissociative attachment": "e⁻ + MoOBr → MoBr⁻ + O", "eV": {"ωB97M-V": 4.75, "PBE0-D3(BJ)": 4.64, "r²SCAN-D4": 4.94, "B2GP-PLYP-D3(BJ)": 5.15, "CCSD(T)": 4.94}, "agreement": "They agree on its sign, and span 0.51 eV (11% of ωB97M-V's).", "of_which_eV": {"zero-point": -0.08, "spin–orbit": 0.01}, "dissociation_energy_of_MoOBr⁻_into_these_in_ωB97M-V_eV": 6.31}, {"dissociative attachment": "e⁻ + MoOBr → MoBr + O⁻", "eV": {"ωB97M-V": 4.52, "PBE0-D3(BJ)": 4.53, "r²SCAN-D4": 4.75, "B2GP-PLYP-D3(BJ)": 4.97, "CCSD(T)": 4.91}, "agreement": "They agree on its sign, and span 0.45 eV (10% of ωB97M-V's).", "of_which_eV": {"zero-point": -0.08, "spin–orbit": 0.01}, "dissociation_energy_of_MoOBr⁻_into_these_in_ωB97M-V_eV": 6.08}, {"ion pair": "e⁻ + MoOBr → MoBr⁺ + O⁻ + e⁻", "eV": {"ωB97M-V": 12.48, "PBE0-D3(BJ)": 12.62, "r²SCAN-D4": 12.99, "B2GP-PLYP-D3(BJ)": 12.95, "CCSD(T)": 13.01}, "agreement": "They agree on its sign, and span 0.53 eV (4% of ωB97M-V's).", "of_which_eV": {"zero-point": -0.07, "spin–orbit": -0.1}}]}, {"parts": [{"species": "MoO", "name": "molybdenum monoxide", "spins": {"MoO": "quintet", "MoO⁺": "quartet", "MoO⁻": "quartet"}, "in_ωB97M-V_eV": {"adiabatic ionisation energy": 7.53, "adiabatic electron affinity": 1.18}}, {"species": "Br", "name": "bromine atom", "spins": {"Br": "doublet", "Br⁺": "triplet", "Br⁻": "singlet"}, "in_ωB97M-V_eV": {"adiabatic ionisation energy": 11.71, "adiabatic electron affinity": 3.23}}], "thresholds": [{"bond dissociation energy at 0 K": "MoOBr → MoO + Br", "eV": {"ωB97M-V": 4.03, "PBE0-D3(BJ)": 4.06, "r²SCAN-D4": 4.12, "B2GP-PLYP-D3(BJ)": 4.21, "CCSD(T)": 4.12}, "agreement": "They agree on its sign, and span 0.18 eV (4% of ωB97M-V's).", "of_which_eV": {"zero-point": -0.03, "spin–orbit": -0.19}}, {"dissociative ionisation": "e⁻ + MoOBr → MoO⁺ + Br + 2 e⁻", "eV": {"ωB97M-V": 11.57, "PBE0-D3(BJ)": 11.69, "r²SCAN-D4": 11.79, "B2GP-PLYP-D3(BJ)": 11.6, "CCSD(T)": 11.54}, "agreement": "They agree on its sign, and span 0.25 eV (2% of ωB97M-V's).", "of_which_eV": {"zero-point": -0.02, "spin–orbit": -0.15}, "dissociation_energy_of_MoOBr⁺_into_these_in_ωB97M-V_eV": 3.4}, {"dissociative ionisation": "e⁻ + MoOBr → MoO + Br⁺ + 2 e⁻", "eV": {"ωB97M-V": 15.74, "PBE0-D3(BJ)": 15.81, "r²SCAN-D4": 15.93, "B2GP-PLYP-D3(BJ)": 15.88, "CCSD(T)": 15.8}, "agreement": "They agree on its sign, and span 0.19 eV (1% of ωB97M-V's).", "of_which_eV": {"zero-point": -0.03, "spin–orbit": -0.24}, "dissociation_energy_of_MoOBr⁺_into_these_in_ωB97M-V_eV": 7.58}, {"dissociative attachment": "e⁻ + MoOBr → MoO⁻ + Br", "eV": {"ωB97M-V": 2.85, "PBE0-D3(BJ)": 3.14, "r²SCAN-D4": 3.24, "B2GP-PLYP-D3(BJ)": 3.15, "CCSD(T)": 2.89}, "agreement": "They agree on its sign, and span 0.39 eV (14% of ωB97M-V's).", "of_which_eV": {"zero-point": -0.03, "spin–orbit": -0.19}, "dissociation_energy_of_MoOBr⁻_into_these_in_ωB97M-V_eV": 4.41}, {"dissociative attachment": "e⁻ + MoOBr → MoO + Br⁻", "eV": {"ωB97M-V": 0.8, "PBE0-D3(BJ)": 0.8, "r²SCAN-D4": 0.79, "B2GP-PLYP-D3(BJ)": 0.97, "CCSD(T)": 0.86}, "agreement": "They agree on its sign, and span 0.18 eV (22% of ωB97M-V's).", "of_which_eV": {"zero-point": -0.03, "spin–orbit": -0.04}, "dissociation_energy_of_MoOBr⁻_into_these_in_ωB97M-V_eV": 2.36}, {"ion pair": "e⁻ + MoOBr → MoO⁺ + Br⁻ + e⁻", "eV": {"ωB97M-V": 8.34, "PBE0-D3(BJ)": 8.43, "r²SCAN-D4": 8.47, "B2GP-PLYP-D3(BJ)": 8.36, "CCSD(T)": 8.28}, "agreement": "They agree on its sign, and span 0.19 eV (2% of ωB97M-V's).", "of_which_eV": {"zero-point": -0.02, "spin–orbit": 0.01}}]}], "notes": ["In ωB97M-V the lowest dissociative ionisation here is e⁻ + MoOBr → MoO⁺ + Br + 2 e⁻, at 11.57 eV. It's the lowest in the other methods too.", "In ωB97M-V the lowest dissociative attachment here is e⁻ + MoOBr → MoO + Br⁻, at 0.80 eV. It's the lowest in the other methods too."]}, "structures": [{"species": "MoOBr", "spin": "quartet", "⟨S²⟩_in_ωB97M-V": 3.77, "spins_relaxed": ["doublet", "quartet"], "electronic_energies_of_other_low_spins_over_this_one_eV": {"doublet": {"ωB97M-V": 0.38, "PBE0-D3(BJ)": 0.5, "r²SCAN-D4": 0.47, "B2GP-PLYP-D3(BJ)": 0.44, "note": "This is a mixture of spins (⟨S²⟩ is 1.35 in ωB97M-V), so the pure doublet's gap may differ much."}}, "in_ωB97X-D3(BJ)": {"parts": [{"part": "Mo", "count": 1, "Hirshfeld_charge_e": 0.57, "Hirshfeld_spin": 2.92}, {"part": "O", "count": 1, "distances_Å": {"Mo–O": 1.66}, "Hirshfeld_charge_e": -0.34, "Hirshfeld_spin": 0.01}, {"part": "Br", "count": 1, "distances_Å": {"Mo–Br": 2.424}, "Hirshfeld_charge_e": -0.23, "Hirshfeld_spin": 0.07}], "angles_degrees": {"Br–Mo–O": [135]}, "zero_point_energy_eV": 0.092, "harmonic_wavenumbers_cm⁻¹": "135 297 1056", "atoms_Å": "Mo 0.000 0.000 0.000; O -1.606 -0.150 0.393; Br 1.453 -1.017 -1.652"}}, {"species": "MoOBr⁺", "spin": "triplet", "⟨S²⟩_in_ωB97M-V": 2.02, "spins_relaxed": ["singlet", "triplet", "quintet"], "electronic_energies_of_other_low_spins_over_this_one_eV": {"singlet": {"ωB97M-V": 0.33, "PBE0-D3(BJ)": 0.3, "r²SCAN-D4": 0.17, "B2GP-PLYP-D3(BJ)": 0.26, "note": "This is a mixture of spins (⟨S²⟩ is 1.00 in ωB97M-V), so the pure singlet's gap may differ much. It's probably about twice as large."}}, "starts_relaxed": {"by the learned potential": 60, "by DFT": 18}, "in_ωB97X-D3(BJ)": {"parts": [{"part": "Mo", "count": 1, "Hirshfeld_charge_e": 1.13, "Hirshfeld_spin": 1.94}, {"part": "O", "count": 1, "distances_Å": {"Mo–O": 1.61}, "Hirshfeld_charge_e": -0.16, "Hirshfeld_spin": -0.08}, {"part": "Br", "count": 1, "distances_Å": {"Mo–Br": 2.337}, "Hirshfeld_charge_e": 0.03, "Hirshfeld_spin": 0.15}], "angles_degrees": {"Br–Mo–O": [118]}, "zero_point_energy_eV": 0.104, "harmonic_wavenumbers_cm⁻¹": "153 353 1165", "atoms_Å": "Mo 0.000 0.000 0.000; O -1.581 -0.269 0.140; Br 1.160 -1.082 -1.716"}}, {"species": "MoOBr⁻", "spin": "triplet", "⟨S²⟩_in_ωB97M-V": 2.02, "spins_relaxed": ["singlet", "triplet", "quintet"], "electronic_energies_of_other_low_spins_over_this_one_eV": {"quintet": {"ωB97M-V": 0.07, "PBE0-D3(BJ)": -0.15, "r²SCAN-D4": -0.18, "B2GP-PLYP-D3(BJ)": 0.15}, "singlet": {"ωB97M-V": 0.35, "PBE0-D3(BJ)": 0.29, "r²SCAN-D4": 0.16, "B2GP-PLYP-D3(BJ)": 0.31, "note": "This is a mixture of spins (⟨S²⟩ is 1.02 in ωB97M-V), so the pure singlet's gap may differ much. It's probably about twice as large."}}, "starts_relaxed": {"by the learned potential": 60, "by DFT": 24}, "in_ωB97X-D3(BJ)": {"parts": [{"part": "Mo", "count": 1, "Hirshfeld_charge_e": -0.12, "Hirshfeld_spin": 2.0}, {"part": "O", "count": 1, "distances_Å": {"Mo–O": 1.684}, "Hirshfeld_charge_e": -0.47, "Hirshfeld_spin": -0.04}, {"part": "Br", "count": 1, "distances_Å": {"Mo–Br": 2.489}, "Hirshfeld_charge_e": -0.42, "Hirshfeld_spin": 0.05}], "angles_degrees": {"Br–Mo–O": [134]}, "zero_point_energy_eV": 0.084, "harmonic_wavenumbers_cm⁻¹": "116 248 989", "atoms_Å": "Mo 0.000 0.000 0.000; O -1.587 0.041 0.562; Br 1.170 -1.216 -1.830"}}], "notes_on_the_results": {"doubts": ["ωB97M-V is 0.53 eV from CCSD(T) for e⁻ + MoOBr → MoBr⁺ + O⁻ + e⁻ (and over 0.35 eV for 2 more thresholds), so the main value is unsure.", "CCSD(T) is unsure, since its triples move it by 0.79 eV for e⁻ + MoOBr → MoBr + O⁺ + 2 e⁻ (and over 0.6 eV for 3 more thresholds).", "The methods disagree on the spin of MoOBr⁻: the quintet is lower in PBE0-D3(BJ) and r²SCAN-D4, by up to 0.18 eV. The relaxed MoOBr⁻ is taken as the triplet in every method.", "The methods disagree on the spin of MoO⁺: the doublet is lower in ωB97M-V, by up to 0.10 eV. The relaxed MoO⁺ is taken as the quartet in every method.", "The methods disagree on the spin of MoO⁻: the sextet is lower in PBE0-D3(BJ) and r²SCAN-D4, by up to 0.23 eV. The relaxed MoO⁻ is taken as the quartet in every method."]}, "run_times": ["ωB97X-D3(BJ) relaxations of a neutral species, with its vibrations, and its single points in four functionals and with spin–orbit coupling, and its ions at that structure, its Hartree–Fock orbitals and its dipole in small fields, in PySCF, 5 runs (1 to 3 atoms): 18 to 713 s each on 4 vCPUs (AMD EPYC).", "CCSD(T) in a quadruple-zeta basis, in PySCF, 9 runs (2 to 3 atoms): 93 to 386 s each on 8 vCPUs (AMD EPYC, Intel Xeon).", "search over the ions' shapes, conformers and spins, with the learned potential OrbMol-v2 (3 atoms): 36 s on 4 vCPUs (AMD EPYC).", "ωB97X-D3(BJ) relaxations of a cation, with its vibrations, and its single points in four functionals and with spin–orbit coupling, in PySCF, 5 runs (1 to 3 atoms): 7 to 668 s each on 4 vCPUs (AMD EPYC).", "ωB97X-D3(BJ) relaxations of an anion, with its vibrations, and its single points in four functionals and with spin–orbit coupling, in PySCF, 5 runs (1 to 3 atoms): 10 to 1,053 s each on 4 vCPUs (AMD EPYC, Intel Xeon).", "CCSD(T) in a quadruple-zeta basis, in PySCF, 9 runs (1 to 2 atoms): 5 to 182 s each on 4 vCPUs (AMD EPYC)."]}